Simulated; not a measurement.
{"formula": "Sr3WO6", "space_group": "P2_1/c", "property": "point defect", "of": {"defect": "C on O's site", "site_is_one_of": [["O", "4e", 0.1858, 0.1731, 0.4552], ["O", "4e", 0.2697, 0.7371, 0.4355], ["O", "4e", 0.385, 0.0467, 0.2828]]}, "method": {"name": "r²SCAN supercell at one k-point, searched from several starting structures in PBEsol, corrected for its size, and set against HSE06's band edges", "program": "VASP 6.6.1, with our DFT code for the band edges and the permittivity, and pydefect 0.10.1 for the correction", "known_error": "Twenty-four acceptors' levels were 0.26 eV from measured ones on average, and mostly too deep; formation energies were 0.5 eV off for Schottky and Frenkel pairs, nearly all in halides, and a like calculation of neutral oxygen vacancies was 0.8 eV off."}, "notes": ["Charges from +4 to −2 were calculated, in a supercell of 80 atoms whose images lie 11.6 Å apart. There, at one mean-value k-point, away from Γ, VASP relaxed 25 defect structures with PBEsol, and then, with r²SCAN, the best at each charge that the defect held. A relaxation stops, often at its first step in the second functional, once it is predicted to gain under 4 meV more in the first or 8 meV in the second, and that gain is counted. One that runs out of steps may have up to 50 meV left. The size correction (after Kumagai and Oba) uses a static permittivity of 18 to 25 by axis.", "The band edges are HSE06's, by our DFT code, 4.5 eV apart. Aligned by the mean electrostatic potential, HSE06's valence-band top lies 0.74 eV below r²SCAN's, and its conduction-band bottom 0.38 eV above r²SCAN's, whose gap is 3.41 eV with the supercell's settings. These values leave out spin–orbit coupling, which narrows the ground state's gap by 0.05 eV. Unless it is said below, a deep level stays put while those edges move, so its depth changes by that edge's shift.", "The remaining notes are on the crystal's structure and ground state.", "In a wide-gap oxide of Ti, V, Nb, Ta, Mo or W, the gap in r²SCAN is typically 0 to 15% below the measured edge of absorption, by our tests."], "caution": "Some of these results are doubtful; see the notes after them.", "structure": {"cell": {"a": 5.821, "b": 6.07, "c": 10.18, "beta": 124.89}, "sites": [["Sr", "2a", 0, 0, 0], ["Sr", "4e", 0.2314, 0.0519, 0.7454], ["W", "2d", 0.5, 0, 0.5], ["O", "4e", 0.1858, 0.1731, 0.4552], ["O", "4e", 0.2697, 0.7371, 0.4355], ["O", "4e", 0.385, 0.0467, 0.2828]], "relaxed_in": "r²SCAN", "starting_structure": "a calculated one from the Materials Project"}, "values": {"stable_charges": null, "transition_levels": null, "formation_energy_with_fermi_level_at_valence_band_top_eV": null, "formation_energy_with_fermi_level_in_mid_gap_eV": null}, "ground_state": {"method": "r²SCAN", "program": "our DFT code", "energy_above_hull_meV_per_atom": 6, "magnetic_order": "none"}, "notes_on_the_results": {"notes": ["The defect's levels aren't settled, since at a charge of +4 and +2 the whole cell rearranged. Started from the same rearrangement, the perfect supercell gains nothing that matters in PBEsol, so the rearrangement is the defect's own, and reaches too far for this cell.", "The study goes on without counting those runs of the defect, so none of the numbers below is settled. As the Fermi level rises through the gap, the defect's charge goes from +4 to +3, then +2, then +1, then 0, then −2. (+4/+3) lies 2.78 eV above the valence-band top and 1.75 eV below the conduction-band bottom. (+3/+2) lies 2.83 eV above the valence-band top and 1.70 eV below the conduction-band bottom. (+2/+1) lies 2.95 eV above the valence-band top and 1.58 eV below the conduction-band bottom. (+1/0) lies 3.18 eV above the valence-band top and 1.35 eV below the conduction-band bottom. (0/−2) lies 3.25 eV above the valence-band top and 1.28 eV below the conduction-band bottom. It takes more than one electron at once (negative U), and there the charge −1 lies 0.29 eV higher.", "At a charge of −2, it has 1 W at 1.80 Å and 2 Sr at 2.48 to 2.56 Å, where O had 1 W at 1.92 Å and 2 Sr at 2.42 to 2.50 Å. At a charge of 0, it has 1 O at 1.52 Å, 1 W at 1.90 Å and 1 Sr at 2.60 Å, where O had 1 W at 1.92 Å and 2 Sr at 2.42 to 2.50 Å (of which 1 Sr is now 2.67 Å away), and lies 0.8 Å off the site. At a charge of +1, with one unpaired electron and 44% of the atoms' spin on one C, it has 1 O at 1.39 Å and 1 W at 1.99 Å, where O had 1 W at 1.92 Å and 2 Sr at 2.42 to 2.50 Å (of which 2 Sr are now 2.75 to 3.12 Å away), and lies 0.9 Å off the site. At a charge of +2, it has 1 O at 1.29 Å and 1 W at 2.05 Å, where O had 1 W at 1.92 Å and 2 Sr at 2.42 to 2.50 Å (of which 2 Sr are now 2.94 to 3.36 Å away), and lies 1.1 Å off the site. At a charge of +3, with one unpaired electron and 58% of the atoms' spin on one W and one C, it has 2 O at 1.33 Å and 1 W at 2.00 Å, where O had 1 W at 1.92 Å and 2 Sr at 2.42 to 2.50 Å (of which 2 Sr are now 3.01 to 3.34 Å away), and lies 1.5 Å off the site, and one O atom has moved 1.7 Å towards the defect's site.", "Formation energy, not settled: 1.55 eV with the Fermi level in mid-gap (−7.51 eV at the valence-band top and 1.67 eV at the conduction-band bottom), under the conditions of growth that favour the defect most, with chemical potentials, counted from the elements at 0 K, of 0.00 eV for C and −3.89 eV for O, in equilibrium with elemental C, solid SrO from the Materials Project and solid WC from the Materials Project. Where the energy is below zero, the defect would form until it had moved the Fermi level.", "At a charge of +3 the defect can capture a hole from the valence-band top, which frees 2.78 eV. Its luminescence isn't settled, since its levels aren't, so these numbers are only for information. The atoms then move, by 4.6 amu^½ Å in mass-weighted distance, and give 1.32 eV to phonons, so the emission peaks at 1.46 eV. Of that relaxation, 0.19 eV is the correction for the cell's size, mostly for the ions' polarisation beyond it. The motion and its forces are only those within the cell. By the forces that set off that motion, the phonons' mean energy is 83 meV, and so the Huang–Rhys factor is 16. That makes the band 0.78 eV wide at half its height in the cold, and 0.81 eV at 300 K. The two states' parabolas cross 0.40 eV up, which is the classical barrier to capture without light. Any error in HSE06's gap passes into these energies.", "At a charge of +4 and +2 at least one starting structure didn't settle, or rearranged the whole cell, and is left out. It didn't settle on every site, so a lower one may have been missed.", "These further numbers aren't settled. States at a charge of +4 and +2 aren't counted, since the whole cell rearranged. If they are counted, then by r²SCAN's own states, at +4, +3, +2, +1, 0, −1 and −2, (+4/+2) lies 1.77 eV below the conduction-band bottom, and (+2/−2) lies 1.25 eV below the conduction-band bottom. The formation energy in mid-gap is then 1.16 eV, under the conditions of growth that favour the defect most.", "No charge more positive than +4 was calculated, though it may reach one, so a level may be missing, and the formation energy too high. Only the nearest neighbours are listed, so longer bonds may be left out.", "The remaining notes are on the crystal's structure and ground state.", "The crystal lies 6 meV per atom above another structure of this formula, one from the Materials Project in space group P1."]}, "run_times": {"this_property": ["Our DFT code, r²SCAN single point (20 atoms, 36 k-points): 14 s on 4 vCPUs (AMD EPYC).", "Our DFT code, HSE06 single point with band energies (20 atoms, 24 k-points, bands at 5 k-points): 94 s on 16 vCPUs (AMD EPYC).", "Our DFT code, r²SCAN single point with band energies (20 atoms, 64 k-points, bands at 4 k-points): 21 s on 4 vCPUs (AMD EPYC).", "Our DFT code, r²SCAN DFPT Γ-point phonons, permittivity and Born charges with their ground state (20 atoms, 36 k-points, further k-points of its own for the field's response): 51 s on 16 vCPUs (AMD EPYC).", "pydefect, finite-size charge corrections, 31 runs: 2 to 3 s each on 4 vCPUs, summing to 64 s.", "Its runs, timed or not, include those on the perfect crystal, and any on an element, but not those behind its hull of competing phases."]}}